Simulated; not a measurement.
{"formula": "Ca3WO6", "space_group": "C2/m", "property": "Seebeck coefficient against doping and temperature", "of": {"carriers": "holes"}, "method": {"name": "Boltzmann equation at a constant relaxation time, on r²SCAN's bands with spin–orbit coupling", "program": "The DFT code and BoltzTraP2 26.3.1", "known_error": "In our only tests with gaps over 1 eV in r²SCAN, on three oxides and TiCoSb, whose gaps reach 2.2 eV, it fell short of all 14 measured coefficients, typically by a third."}, "notes": ["BoltzTraP2 interpolated the bands from 326 k-points that symmetry leaves distinct, and misses further points near the edges by about 1 meV.", "Each mass is that of one parabolic band with as many holes and the same conductivity or Seebeck coefficient.", "The values without an axis are for grains of all orientations side by side. In so low a symmetry the axes are the conductivity's principal ones, which are found anew at each doping and temperature.", "While one sign of carrier conducts, the coefficient depends on how the relaxation time changes with energy, and not on its length. The second set of values has scattering in proportion to the density of states, which in doped crystals missed measurements by more, nearly always falling short, and sometimes had the wrong sign.", "Doping only moves the Fermi level in the static crystal's bands, which is crude at 10²¹ per cm³. Phonon drag and polarons are left out, and whether the crystal can be so doped or so heated isn't calculated.", "The remaining notes are on the crystal's structure and ground state.", "In a wide-gap oxide of Ti, V, Nb, Ta, Mo or W, the gap in r²SCAN is typically 0 to 15% below the measured edge of absorption, by our tests."], "caution": "Some of these results are doubtful; see the notes after them.", "structure": {"cell": {"a": 9.716, "b": 5.713, "c": 5.663, "beta": 123.69}, "sites": [["Ca", "2a", 0, 0, 0], ["Ca", "4i", 0.2467, 0, 0.7169], ["W", "2d", 0, 0.5, 0.5], ["O", "4i", 0.2813, 0, 0.1568], ["O", "8j", 0.0703, 0.2652, 0.3455]], "relaxed_in": "r²SCAN", "starting_structure": "a calculated one from the Alexandria database"}, "values": {"net_doping_per_cm3": [1e+18, 1e+19, 1e+20, 1e+21], "seebeck_coefficient_microvolt_per_K": {"300 K": [815, 617, 418, 220], "600 K": [865, 666, 468, 269], "900 K": [895, 696, 498, 300]}, "seebeck_coefficient_with_scattering_by_density_of_states_microvolt_per_K": {"300 K": [799, 601, 403, 208], "600 K": [860, 662, 464, 266], "900 K": [893, 695, 497, 298]}, "seebeck_coefficient_by_axis_microvolt_per_K": {"best conducting": {"300 K": [820, 622, 424, 226], "600 K": [865, 667, 468, 269], "900 K": [891, 692, 494, 295]}, "second": {"300 K": [809, 610, 412, 212], "600 K": [864, 665, 467, 269], "900 K": [896, 698, 500, 301]}, "third": {"300 K": [815, 617, 419, 222], "600 K": [866, 667, 469, 270], "900 K": [899, 701, 503, 304]}}, "conductivity_over_relaxation_time_1e18_per_ohm_m_s": {"300 K": [0.004, 0.04, 0.4, 3.9], "600 K": [0.0032, 0.032, 0.32, 3.1], "900 K": [0.0027, 0.027, 0.27, 2.6]}, "conductivity_over_relaxation_time_by_axis_1e18_per_ohm_m_s": {"best conducting": {"300 K": [0.0048, 0.048, 0.48, 4.8], "600 K": [0.004, 0.04, 0.4, 3.9], "900 K": [0.0033, 0.033, 0.33, 3.3]}, "second": {"300 K": [0.0041, 0.041, 0.41, 3.9], "600 K": [0.0032, 0.032, 0.32, 3.1], "900 K": [0.0027, 0.027, 0.27, 2.6]}, "third": {"300 K": [0.003, 0.03, 0.3, 2.9], "600 K": [0.0025, 0.025, 0.25, 2.4], "900 K": [0.0021, 0.021, 0.21, 2.1]}}, "fermi_level_below_the_valence_band_top_eV": {"300 K": [-0.19, -0.13, -0.07, -0.01], "600 K": [-0.43, -0.31, -0.19, -0.06], "900 K": [-0.68, -0.5, -0.32, -0.14]}, "conductivity_mass_in_electron_masses": {"300 K": [7.0, 7.0, 7.1, 7.3], "600 K": [8.7, 8.7, 8.8, 9.0], "900 K": [10, 10, 10, 11]}, "seebeck_mass_in_electron_masses": {"300 K": [12, 12, 12, 11], "600 K": [8.9, 8.9, 8.8, 8.5], "900 K": [7.5, 7.5, 7.4, 7.3]}, "highest_power_factor_over_relaxation_time_1e10_W_per_m_K2_s": {"300 K": 19, "600 K": 23, "900 K": 24}, "doping_at_that_power_factor_per_cm3": {"300 K": 1e+21, "600 K": 1e+21, "900 K": 1e+21}, "seebeck_coefficient_at_that_power_factor_microvolt_per_K": {"300 K": 220, "600 K": 269, "900 K": 300}, "gap_of_these_bands_eV": 3.52}, "ground_state": {"method": "r²SCAN", "program": "dft", "energy_above_hull_meV_per_atom": 44, "magnetic_order": "none"}, "notes_on_the_results": {"notes": ["The holes are so heavy that they may hop rather than move in bands, which the calculation assumes.", "The bands have a gap of 3.52 eV, against a gap of 3.55 eV without spin–orbit coupling.", "Within 0.3 eV of their top, the valence bands have maxima at a point near k = (0.68, 0.25, 0) (one valley), at a point near k = (0.24, 0, −0.52) (2 valleys, 0.09 eV lower), at Γ (one valley, 0.10 eV lower), at the zone-boundary point k = (1, 0, −0.5) (one valley, 0.13 eV lower) and further off at other points. Here k is in the reciprocal axes of the conventional cell. Valleys with a barrier of under 15 meV between them count as one.", "The highest power factor is sought among the dopings of 10¹⁷ to 10²¹ per cm³ that give the coefficient the carriers' own sign, and leave the Fermi level within 0.5 eV of the gap. At 300, 600 and 900 K it is still rising at one of those limits.", "The remaining notes are on the crystal's structure and ground state.", "The crystal lies 44 meV per atom above another structure of this formula, one from the Materials Project in space group R-3.", "Another structure of this formula, a measured one (COD 1563081) in space group P2_1/c, lies 35 meV per atom below the crystal."]}, "run_times": {"this_property": ["r²SCAN+SOC single point with band energies, 3 runs (10 atoms, 4×4×4 k-mesh): from 7 s (bands at 18 k-points) to 42 s (bands at 256 k-points) on 16 vCPUs (Intel Xeon), summing to 72 s.", "BoltzTraP2, band interpolation and Boltzmann transport (10 atoms, 11 bands, 326 irreducible k-points): 8 s on 4 vCPUs (Intel Xeon).", "BoltzTraP2, band interpolation and search for valleys (10 atoms, 11 bands, 326 irreducible k-points): 5 s on 4 vCPUs (Intel Xeon).", "Together these used 20 vCPU-minutes."]}}